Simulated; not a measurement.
{"formula": "PbZnO3", "space_group": "R3c", "property": "electronic permittivity and Born charges", "method": {"name": "HSE06 perturbation theory, with the ions held, on the structure from r²SCAN", "program": "dft", "known_error": "In our tests of HSE06 on 19 crystals without moments, the electronic permittivity was typically 2% from the measured one, and at worst 35% too low."}, "notes": ["The indices and the reflectance, at normal incidence, hold well below the gap and above the vibrations, and the polarisability is by Clausius and Mossotti's relation. A single permittivity is a mean over directions, and the single index and the reflectance follow from the mean electronic permittivity. The principal indices are listed lowest first, and the birefringence is their spread.", "Tensors have x along a and y in the plane of a and b, and a Born tensor is that of the atom at its site's listed position, with a row for each direction of the field.", "The structure's stability wasn't tested in HSE06.", "The values leave out spin–orbit coupling.", "The remaining notes are on the crystal's structure and ground state.", "The gap of an oxide of Zn, Cd, In or tetravalent Sn in r²SCAN is often half the real one."], "caution": "Some of these results are doubtful; see the notes after them.", "structure": {"cell": {"a": 5.429, "c": 14.352}, "sites": [["Pb", "6a", 0, 0, 0], ["Zn", "6a", 0, 0, 0.218], ["O", "18b", 0.042, 0.3595, 0.2749]], "relaxed_in": "r²SCAN", "starting_structure": "a calculated one from the Materials Project"}, "values": {"electronic_permittivity": 5.53, "refractive_index": 2.35, "principal_refractive_indices": [2.308, 2.372, 2.372], "birefringence": 0.064, "reflectance_below_the_gap": 0.162, "electronic_polarisability_Å3_per_formula_unit": 8.77, "electronic_permittivity_tensor": [[5.63, 0, 0], [0, 5.63, 0], [0, 0, 5.33]], "born_charges_e": [{"site": "Pb", "mean": 4.61, "tensor": [[4.56, -0.7, 0], [0.7, 4.56, 0], [0, 0, 4.71]]}, {"site": "Zn", "mean": 2.42, "tensor": [[2.51, -0.32, 0], [0.32, 2.51, 0], [0, 0, 2.24]]}, {"site": "O", "mean": -2.34, "tensor": [[-2.38, -0.23, 0.6], [-0.13, -2.33, 0.02], [0.7, 0, -2.32]]}]}, "ground_state": {"method": "r²SCAN", "program": "dft", "energy_above_hull_meV_per_atom": 12, "magnetic_order": "none"}, "notes_on_the_results": {"notes": ["Where the gap without exact exchange is narrow or closed, as it is here, HSE06's electronic permittivity can be far off. In our test on PbS, as HSE06 relaxed it, it was 24% too low."]}, "run_times": {"this_property": ["HSE06 single point (10 atoms, 4×4×4 k-mesh): 17 s on 16 vCPUs (AMD EPYC).", "HSE06 DFPT permittivity and Born charges with their ground state (10 atoms, 4×4×4 k-mesh, 6×6×6 k-mesh for the field's response in a reduced basis, 8×8×8 k-mesh for the sum of the electric susceptibility, 3×3×3 k-mesh for the exact exchange in that response): 9.3 min on 16 vCPUs (AMD EPYC).", "Together these used 2.6 vCPU-hours."]}}